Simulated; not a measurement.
{"title": "Selective deposition: HfCl₄ [hafnium tetrachloride] on a layer of the inhibitor pyridine on a disordered RuO₂ layer on Ru(0001), with 3.8 OH per nm² (a model of ruthenium's native oxide)", "layer": {"each_molecule_binds_by": "pyridine → pyridine*", "molecules_in_the_full_cell": 3, "molecules_per_nm2": 1.9, "note": "The layer is taken as given here, whether or not it would form and last at a process's temperature."}, "notation": "A star marks what is bound to the surface, and an inhibitor's group is written as its formula in square brackets.", "series": [{"series": "Selective deposition: HfCl₄ [hafnium tetrachloride] on a layer of pyridine on each surface", "what_changes": "the surface"}, {"series": "Selective deposition: each precursor on a layer of pyridine on a disordered RuO₂ layer on Ru(0001), with 3.8 OH per nm² (a model of ruthenium's native oxide)", "what_changes": "the precursor"}, {"series": "Selective deposition: HfCl₄ [hafnium tetrachloride] on a layer of each inhibitor on a disordered RuO₂ layer on Ru(0001), with 3.8 OH per nm² (a model of ruthenium's native oxide)", "what_changes": "the inhibitor"}], "method": {"slab": "The slab has 3 atomic layers of the metal, of which the lowest is held at the bulk's places, under 16 formula units of RuO₂ that a learned potential cooled from 1400 K. r²SCAN+rVV10 chose the places of three split water molecules, and then relaxed shaken forms and the potential's annealed ones, until 60 further shakes gained under 0.02 eV. Learned potentials proposed the layer's packing. For this record DFT relaxed all but the 25 held atoms of the slab's 165 (Ru₉₁C₁₅H₂₁N₃O₃₅), in a periodic cell of 13.49 by 13.49 Å at 120° (1.57 nm²) that is 27.5 Å high. Those atoms and that height are the full layer's.", "dft": "Plane-wave PAW DFT, with a cutoff of 540 eV (around which the plane waves fade out), the single k-point (0.25, 0.25), Gaussian smearing of 0.2 eV and a dipole correction. Each gas is one molecule in a box, at the same cutoff. Structures were converged on r²SCAN+rVV10's own forces, to 0.05 eV/Å, or at worst 0.1, unless a doubt says otherwise, by our optimiser, in which a learned potential only chooses the next point. Each energy is then a single point with a search for lower electronic states, magnetic ones included. The values in optB88-vdW and rev-vdW-DF2 are such single points on r²SCAN+rVV10's structures, and not those methods' own minima or saddles.", "search": "The structures were proposed by the potential PET-MAD (PET-MAD-S 1.6, learned from r²SCAN without spin), with D3(BJ) added. For binding, the whole precursor was dropped on the layer from up to 32 starts, and the lowest were briefly annealed with the layer. A reaction's own start counts as bound too, unless the potential's way in to it has a hump that would hinder it. A lower start behind such a hump is noted, or listed as a reaction if it binds by over 1.8 eV. Each search's energies count from the lowest, in DFT, of a few forms of the layer alone, among them any lower one that it had itself made. These reactions were searched, unless a note says otherwise: the sort that is fastest on the clean face and up to two others, at the roomiest places that the layer leaves, and the likeliest of a few sorts of attack on the inhibitor. For each, the precursor was lowered into the layer from up to 32 starts, held with its bonds half made, and annealed. The lowest structures were climbed to saddles, or scanned along those bonds. Where the top was low, the precursor was also drawn back out by stages, to look for a higher point on its way in. DFT then converged the best path's top and its products, but didn't follow the path between them. A saddle has a negative curvature in DFT along the reacting bonds, and may have soft unstable motions besides. Where none was reached, the top is a structure that springs held, without the springs' energy, which can lie above or below the true saddle. Where the way in has a top too, the values are for the one whose free energy at 500 K is estimated to be higher, and each rate takes whichever is higher by its own method and temperature. A second learned potential also annealed some of the best structures, and its structure is used where DFT found that clearly lower. A lower pose or path, or another reaction altogether, may exist.", "warnings": "The optimiser's points go through the program's interface for dynamics, which can warn of a trajectory's energy whenever the search jumps to an unrelated structure. A real change of electronic state at a given structure shows against its single point, and is then listed as a doubt.", "states": "All of these are r²SCAN+rVV10's, unless a key names another method. An atom's number is its place in the cell, and a bonded neighbour is any atom within about 1.3 times the sum of the covalent radii, which at a saddle can be a mere contact. Energies count from the surface before the step, with any arriving gas far away. Atoms' moments are Hirshfeld's. The dipole is the whole cell's, and is positive where its positive end is on top. The room above a site is the mean distance to the inhibitors' nearest heavy atom from points 1.5, 3 and 4.5 Å above it, each counted up to 6 Å. Positions are those of the precursor and the atoms that hold it, with the vacuum along +z.", "rates": "Rates are by transition-state theory, from each named method's energies on r²SCAN+rVV10's structures, with a value for each temperature. The spread is the range of the methods' logarithms. rev-vdW-DF2 and optB88-vdW are close kin, so their agreement shows little. Gases are ideal, with their translation, rigid rotation, symmetry number and spin. Vibrations from the clean face are r²SCAN+rVV10's harmonic ones for the same sort of state without the inhibitor, so they leave out any entropy that crowding takes. Estimated vibrations come from a rule of ours, which turns a gas's rigid motions into soft vibrations and is fitted to calculated ones, so their prefactors are only typical ones. On 919 calculated states, most of them outside that fit, it misses the free energy's thermal part by 12% on average (about 13-fold in a rate at 280 °C), and by far more with bulky ligands, so it's shifted to match a like calculated state where there is one. Every site is taken to cover 0.2 nm², to match the calculated one, to ignore its neighbours and to trap each molecule that strikes it while it's empty. Desorption follows from that by detailed balance. “At once” marks a constant over kT/h, about 10¹³ s⁻¹, where this theory fails and no spread is given. A reaction's rate is how fast an unreacted site is converted for good, if that were its only reaction. A product can fall back until its by-product leaves, or until a further step uses it up, which is assumed to take a second. Only the time that a site spends unreacted is counted, so a rate can exceed that step's. A reaction with no barrier, whose product lies below the bound molecule, is taken straight from the gas, with no wait as that molecule, so its rate is an upper limit. The rate includes the wait for a molecule, so it can't exceed the collisions, and methods that all reach that limit may still differ on the barrier. Tunnelling, other conformers and a weakly bound molecule's free gliding are left out, so the spread isn't the whole error. These are single steps on an ideal face, and not rates of growth."}, "known_errors": ["This method's transition states missed our check against measurements: r²SCAN+rVV10 put 18 of 19, mostly of small molecules on silicon and metals, lower against the gas than experiments do, and was off by 0.38 eV on average (76% of their mean size, or 3.7 decades in a rate at 250 °C), and rev-vdW-DF2 by 0.30 eV (59%). A second check judged r²SCAN+rVV10's mean errors by pass marks that we fixed beforehand. Its measurements are mostly of small molecules, and its desorptions mostly of weakly bound ones, near 200 K. The 55 free-energy barriers to desorption from metals were 22% off, mostly too high, which passes, but is no better than guessing one value for all (rev-vdW-DF2 was 30% off, mostly too low, and misses). Without Au and Ag r²SCAN+rVV10's error is 32%, which would miss. The 31 on bare oxides and graphite were 18% off, which passes (rev-vdW-DF2 was 29% off, and misses). The 20 prefactors of desorption were 1.5 decades off, mostly too high, which only just passes, but is no better than guessing one value for all. The 16 free-energy barriers to a first reaction on metals were 26% off, mostly too low, which misses (rev-vdW-DF2 was 26% off, mostly too low, and misses). The 14 free-energy barriers to a layer's decomposition on metals were 51% off, mostly too high, which misses, and is no better than guessing one value for all (rev-vdW-DF2 was 50% off, and misses). The worst was four times too high, in a perfect layer that left its fragments no free site, and 3 more layers gave no value. The 10 chances that a precursor reacts at a collision were 4.2 decades off, too high in 8, which misses, and is no better than guessing one value for all (rev-vdW-DF2 was 4.0 decades off, too high in 8, and misses). About half of those references are our estimates from the dose that saturates a face, whereas the calculation is for its best site. The 12 chances that H₂ or CH₄ reacts at a collision with a metal were 1.6 decades off, too high in 12, which passes (rev-vdW-DF2 was 1.0 decades off, too high in 10, and passes). The 43 full layers' densities were 27% off, which misses. On metals the outcome was right for 42 of 43 molecules that react on heating, and 18 of 27 that leave whole, which misses. Another 5 of its slowest cases hadn't ended. No rate was checked for a precursor of Mo, Ru or Hf, on a native oxide, or for any precursor on a layer.", "The layer is one packing in a small periodic cell, on an ideal slab, and a missing molecule repeats in every cell. A real layer has a range of gaps, and boundaries and dirt, and can spread aside to make room. A co-reactant can also change it, as by hydrolysing a silane's remaining ligands. So these numbers don't say whether a real film grows. No barrier in a layer has been checked against a measurement.", "Forty cases on layers were searched again, from another seed and with twice the effort. In r²SCAN+rVV10, 76 bound states moved by 0.06 eV on average (5% of the binding), and three were lower by 0.2 to 0.9 eV. 126 reactions' tops moved by 0.15 eV (13% of their mean distance from the gas's level): 12 were lower by 0.2 to 1.3 eV, and 14 higher by 0.2 to 1.0. So the fastest rate at 250 °C moved over a hundredfold on 17 of 75 faces. Both searches share their potentials and their rules for sites, and can miss the same path.", "Outside the rates, energies are electronic ones, extrapolated to no smearing, with no zero-point, thermal or entropy terms and no spin–orbit coupling. They hold for this slab and coverage, and the slab's size wasn't varied for this case.", "These are calculated steps on ideal slabs, and no forecast of whether or where a film grows, even where the methods agree. A rule that we built on such steps called 22 of 50 published cases of selective deposition rightly (44%), where always saying “no selectivity” gets 25."], "on_the_full_layer": {"the_layer_alone": {"room_above_the_roomiest_site_Å": 5.1, "moments_muB": {"cell": -4.88}, "work_function_eV": 3.29, "cell's_moment_by_method_muB": {"r²SCAN+rVV10": 4.9, "rev-vdW-DF2": 0.7, "optB88-vdW": 0.7}, "dipole_e_Å": 1.72}, "binding": {"value": {"quantity": "adsorption energy of the whole precursor, which is negative where it binds", "eV": {"r²SCAN+rVV10": -2.95, "optB88-vdW": -2.78, "rev-vdW-DF2": -2.5}, "agreement": "The slab's 3 methods with dispersion agree on the sign, and span 0.45 eV, or 15% of r²SCAN+rVV10's value."}, "held_by": "bonding of its Hf to the face's O and hydrogen bonding of its Cl to the face's H", "shortest_distances_Å": {"its Cl to the face's H": 2.06, "its Hf to the face's O": 2.06}, "height_of_its_Hf_above_the_undisturbed_layer's_highest_heavy_atom_Å": -2.4, "bader_charge_of_the_bound_molecule_e": -0.11, "notes": ["optB88-vdW's values are less sure, since the program warned of the bound precursor (changed order, unconfirmed state).", "In optB88-vdW the atoms' moments differ much from r²SCAN+rVV10's in the bound precursor and the layer alone.", "In rev-vdW-DF2 the atoms' moments differ much from r²SCAN+rVV10's in the bound precursor and the layer alone."], "notes_on_the_results": {"doubts": ["The search met a form of the layer that lies 0.18 eV below the one that it was given, and its energies count from that."]}}, "reactions": [{"sort": "scission of its Hf–Cl bond", "equation": "HfCl₄ → HfCl₃* + Cl*", "outcome": "No barrier to the change of bonds was calculated, since in the learned potential this path's top lay over 0.4 eV under the gas, and the precursor didn't stay whole at its start.", "values": [{"quantity": "reaction energy with all the products on the surface, from the layer and the gas apart", "eV": {"r²SCAN+rVV10": -3.13, "optB88-vdW": -2.89, "rev-vdW-DF2": -2.53}, "agreement": "The slab's 3 methods with dispersion agree on the sign, and span 0.60 eV, or 19% of r²SCAN+rVV10's value."}], "notes": ["optB88-vdW's values are less sure, since the program warned of the products on the surface (changed order, unconfirmed state).", "In optB88-vdW the atoms' moments differ much from r²SCAN+rVV10's in the products on the surface and the layer alone.", "In rev-vdW-DF2 the atoms' moments differ much from r²SCAN+rVV10's in the products on the surface and the layer alone."], "states": [{"state": "the products on the surface", "energy_eV": -3.13, "lengths_Å": {"Hf166–Cl169": 4.45, "Hf166–O124": 2.01, "Cl169–Ru79": 3.41}, "height_of_its_Hf_above_the_undisturbed_layer's_highest_heavy_atom_Å": -2.4, "bonded_neighbours_Å": {"Ru79": "O107 1.87, O105 1.90, O120 1.99, O86 2.10, Ru62 2.60, Ru57 2.64", "O124": "H125 1.00, Hf166 2.01, Ru100 2.12", "Hf166": "O124 2.01, O123 2.24, O90 2.30, Cl168 2.35, Cl170 2.37, Cl167 2.46", "Cl169": "Ru88 2.34"}, "bader_charges_e": {"Ru79": 1.3, "O124": -1.24, "Hf166": 2.6, "Cl169": -0.5}, "moments_muB": {"cell": -3.61, "Ru79": 0.72, "O124": -0.01, "Hf166": 0.0, "Cl169": -0.04}, "work_function_eV": 4.16, "dipole_e_Å": 0.97}], "positions_Å": {"the products on the surface": "Ru57 2.62 3.15 10.14; Ru62 5.40 3.08 10.14; Ru79 4.05 3.09 12.36; O86 4.04 5.18 12.37; Ru88 2.81 -0.12 12.91; O90 2.15 4.87 14.78; Ru100 5.63 5.92 13.41; O105 2.19 3.33 12.08; O107 5.45 2.57 13.49; O120 3.95 1.13 12.03; O123 4.12 6.73 14.65; O124 5.23 4.53 14.96; H125 5.45 3.61 14.63; Hf166 3.87 5.20 16.28; Cl167 2.10 6.68 17.12; Cl168 3.40 3.21 17.43; Cl169 2.48 1.26 14.77; Cl170 5.46 6.18 17.74"}, "notes_on_the_results": {"doubts": ["The search met a form of the layer that lies 0.18 eV below the one that it was given, and its energies count from that."]}}], "not_searched": ["No further reaction was searched, since in the learned potential the precursor reacts freely with the face itself."], "rates": {"celsius": [150, 250, 350], "gas_pressure_Pa": 10, "log10_collisions_with_a_site_per_second": [4.2, 4.1, 4.1], "the_whole_molecule": {"vibrations": "estimated", "entropy_of_adsorption_J_per_mol_K_at_250_C_and_1_bar": -207, "desorption": {"log10_prefactor_per_second_at_250_C": 18.7, "arrhenius_activation_energy_eV_at_250_C": {"r²SCAN+rVV10": 2.86, "rev-vdW-DF2": 2.41, "optB88-vdW": 2.69}, "log10_rate_constant_per_second": {"r²SCAN+rVV10": [-15.4, -8.8, -4.4], "rev-vdW-DF2": [-10.0, -4.5, -0.8], "optB88-vdW": [-13.3, -7.2, -3.0], "spread": [5.4, 4.3, 3.6]}}, "log10_share_of_sites_taken_if_it_did_not_react": {"r²SCAN+rVV10": [0.0, 0.0, 0.0], "rev-vdW-DF2": [0.0, 0.0, 0.0], "optB88-vdW": [0.0, 0.0, 0.0], "spread": [0.0, 0.0, 0.0]}}, "reactions": [{"equation": "HfCl₄ → HfCl₃* + Cl*", "note": "No barrier was found on the path to its product, so its rate is an upper limit.", "vibrations": "from the clean face and estimated", "log10_chance_that_a_colliding_molecule_reacts_before_it_leaves": {"r²SCAN+rVV10": [0.0, 0.0, 0.0], "rev-vdW-DF2": [0.0, 0.0, 0.0], "optB88-vdW": [0.0, 0.0, 0.0], "spread": [0.0, 0.0, 0.0]}, "log10_rate_per_site_per_second": {"r²SCAN+rVV10": [4.2, 4.1, 4.1], "rev-vdW-DF2": [4.2, 4.1, 4.0], "optB88-vdW": [4.2, 4.1, 4.1], "spread": [0.0, 0.0, 0.1]}}]}}, "on_the_layer_with_one_molecule_missing": {"the_layer_alone": {"room_above_the_roomiest_site_Å": 5.4, "moments_muB": {"cell": -4.88}, "work_function_eV": 3.58, "cell's_moment_by_method_muB": {"r²SCAN+rVV10": 4.9, "rev-vdW-DF2": 0.8, "optB88-vdW": 0.9}, "dipole_e_Å": 1.47}, "binding": {"origin": "It was proposed on the full layer, and DFT began from that layer's structures less the missing molecule, since the search here had found nothing as low.", "value": {"quantity": "adsorption energy of the whole precursor, which is negative where it binds", "eV": {"r²SCAN+rVV10": -2.73, "optB88-vdW": -2.56, "rev-vdW-DF2": -2.31}, "agreement": "The slab's 3 methods with dispersion agree on the sign, and span 0.42 eV, or 15% of r²SCAN+rVV10's value."}, "held_by": "bonding of its Hf to the face's O, bonding of its Cl to the face's Ru and hydrogen bonding of its Cl to the face's H", "shortest_distances_Å": {"its Cl to the face's Ru": 2.76, "its Hf to the face's O": 2.08}, "height_of_its_Hf_above_the_undisturbed_layer's_highest_heavy_atom_Å": -2.4, "bader_charge_of_the_bound_molecule_e": -0.08, "notes": ["In optB88-vdW the atoms' moments differ much from r²SCAN+rVV10's in the bound precursor and the layer alone.", "In rev-vdW-DF2 the atoms' moments differ much from r²SCAN+rVV10's in the bound precursor and the layer alone."], "notes_on_the_results": {"doubts": ["The precursor binds less strongly here than on the full layer. That layer's pose was tried here too, less the missing molecule, and did worse than there."]}}, "reactions": [{"sort": "scission of its Hf–Cl bond", "equation": "HfCl₄ → HfCl₃* + Cl*", "outcome": "Its products didn't keep their bonds as DFT relaxed them."}], "not_searched": ["No further reaction was searched, since in the learned potential the precursor reacts freely with the face itself."], "rates": {"celsius": [150, 250, 350], "gas_pressure_Pa": 10, "log10_collisions_with_a_site_per_second": [4.2, 4.1, 4.1], "the_whole_molecule": {"vibrations": "estimated", "entropy_of_adsorption_J_per_mol_K_at_250_C_and_1_bar": -207, "desorption": {"log10_prefactor_per_second_at_250_C": 18.7, "arrhenius_activation_energy_eV_at_250_C": {"r²SCAN+rVV10": 2.65, "rev-vdW-DF2": 2.22, "optB88-vdW": 2.47}, "log10_rate_constant_per_second": {"r²SCAN+rVV10": [-12.8, -6.8, -2.7], "rev-vdW-DF2": [-7.8, -2.7, 0.7], "optB88-vdW": [-10.8, -5.1, -1.3], "spread": [5.0, 4.1, 3.4]}}, "log10_share_of_sites_taken_if_it_did_not_react": {"r²SCAN+rVV10": [0.0, 0.0, 0.0], "rev-vdW-DF2": [0.0, 0.0, 0.0], "optB88-vdW": [0.0, 0.0, 0.0], "spread": [0.0, 0.0, 0.0]}}}, "notes_on_the_results": {"doubts": ["No reaction with lasting products was found, which doesn't show that there is none."]}}, "notes_on_the_results": {"doubts": ["This is one patch of 1.6 nm², whose sites differ from each other and from other patches', and it has many forms of much the same energy. Its thickness and oxygen content were set, and not calculated. In r²SCAN+rVV10 some of its Ru have weak moments, which weren't checked against a measurement."]}, "run_times": ["annealing of the layer with the learned potential PET-MAD and D3(BJ), 2 runs (154 to 165 atoms): 331 to 670 s each on 16 vCPUs (Intel Xeon).", "search for the precursor's poses on the layer with the learned potential PET-MAD and D3(BJ), 2 runs (159 to 170 atoms): 733 to 883 s each on 16 vCPUs (AMD EPYC).", "search for the precursor's reaction in the layer with the learned potential PET-MAD and D3(BJ), 2 runs (159 to 170 atoms): 2,746 to 2,805 s each on 16 vCPUs (AMD EPYC).", "r²SCAN+rVV10 relaxation of a molecule in the DFT code, with the learned potential PET-MAD choosing the steps (5 atoms): 19 s on 8 vCPUs (AMD EPYC).", "r²SCAN+rVV10 single point of a molecule in the DFT code, with a search for lower electronic states (5 atoms): 35 s on 8 vCPUs (AMD EPYC).", "a run of the DFT code that needed more memory, 11 runs (154 to 170 atoms): 1,321 to 5,837 s each on 16 vCPUs (AMD EPYC, Intel Xeon).", "r²SCAN+rVV10 relaxation, with the learned potential PET-MAD choosing the steps, 9 runs (154 to 170 atoms): 703 to 3,498 s each on 32 vCPUs (AMD EPYC, Intel Xeon).", "anneals by molecular dynamics, and relaxations with a learned potential, and not DFT, 5 runs (159 to 170 atoms): 60 to 192 s each on one shared H100.", "r²SCAN+rVV10 single point, with a search for lower electronic states, 10 runs (154 to 170 atoms): 843 to 4,265 s each on 16 vCPUs (AMD EPYC, Intel Xeon).", "r²SCAN+rVV10 relaxation, with the learned potential PET-MAD choosing the steps, 2 runs (154 to 165 atoms): 1,131 to 3,380 s each on 16 vCPUs (AMD EPYC, Intel Xeon).", "rev-vdW-DF2 single point, with a search for lower electronic states, 9 runs (154 to 170 atoms): 1,037 to 3,380 s each on 16 vCPUs (Intel Xeon).", "optB88-vdW single point, with a search for lower electronic states, 9 runs (154 to 170 atoms): 925 to 6,354 s each on 16 vCPUs (AMD EPYC, Intel Xeon).", "rev-vdW-DF2 single point of a molecule in the DFT code, with a search for lower electronic states (5 atoms): 25 s on 8 vCPUs (AMD EPYC).", "optB88-vdW single point of a molecule in the DFT code, with a search for lower electronic states (5 atoms): 25 s on 8 vCPUs (AMD EPYC).", "r²SCAN+rVV10 search for a saddle in the DFT code, with the learned potential PET-MAD choosing the steps, 2 runs (159 atoms): 3,668 to 7,330 s each on 32 vCPUs (AMD EPYC, Intel Xeon)."]}